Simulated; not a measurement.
{"formula": "MgHfF6", "space_group": "R-3", "property": "spin–orbit splittings at the band edges", "method": {"name": "r²SCAN with spin–orbit coupling", "program": "dft", "known_error": "In our tests on 11 semiconductors with no atom heavier than tellurium, r²SCAN's split-off energies were typically 5% under the measured ones (in Carrier and Wei, arXiv:cond-mat/0403409), while its gaps are usually too narrow, and its spin splittings have had only one test against measurement (Sakano et al., arXiv:1205.3005)."}, "notes": ["The bands, and so the gap, were made self-consistent with spin–orbit coupling, with no atom moved.", "The crystal has an inversion, which with time reversal keeps every level twofold, so no band's spins are split.", "The remaining notes are on the crystal's structure and ground state.", "The gap of a halide in r²SCAN is typically 25 to 35% too narrow, by our tests."], "values": {"r²SCAN_gap_without_the_coupling_eV": 8.52, "r²SCAN_gap_with_the_coupling_eV": 8.47, "valence_top_at": "Γ", "conduction_bottom_at": "Γ", "valence_spin_splitting_meV": 0, "valence_spin_splitting_coefficient_α_eV_Å": 0, "conduction_spin_splitting_meV": 0, "conduction_spin_splitting_coefficient_α_eV_Å": 0}, "structure": {"cell": {"a": 5.497, "c": 13.787}, "sites": [["Mg", "3a", 0, 0, 0], ["Hf", "3b", 0, 0, 0.5], ["F", "18f", 0.0021, 0.4387, 0.7496]], "relaxed_in": "r²SCAN", "starting_structure": "a guess, made by putting other elements into another crystal's structure, and relaxing or resizing it with learned potentials"}, "ground_state": {"method": "r²SCAN", "program": "dft", "energy_above_hull_meV_per_atom": 0, "magnetic_order": "none"}, "notes_on_the_results": {"notes": ["Without the coupling, neither edge is a threefold level that lies clear of the other bands, so no split-off energy is given."]}, "run_times": {"this_property": ["r²SCAN+SOC single point with band energies (8 atoms, 98 k-points, with a search for the band edges over many further k-points): 7 s on 16 vCPUs (AMD EPYC)."]}}